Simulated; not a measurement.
{"subject": "2H-MoSe₂ with Ge on 2.08% of the Se sites (6.7×10²⁰ cm⁻³)", "series": ["Dopants on 2.08% of the Se sites of 2H-MoSe₂ (6.7×10²⁰ cm⁻³)", "Ge on Se in 2H-MoSe₂"], "host": {"name": "2H-MoSe₂", "space_group": "P6_3/mmc", "conventional_vectors_ang": {"a": [3.305, 0.0, 0.0], "b": [-1.653, 2.863, 0.0], "c": [0.0, 0.0, 13.093]}, "about": "Its lattice was relaxed beforehand in our DFT code, with r²SCAN+rVV10. It's the bulk layered crystal, and not a monolayer. Where the cell has several layers, only one holds a dopant.", "conduction_edge_at": "0.54 of the way from Γ to K", "valence_edge_at": "Γ"}, "cell": {"about": "One neutral dopant in a periodic cell with the undoped lattice, so the dopants form an ordered array, all of them substitutional, with no pairs, clusters or compensating defects. It doesn't show whether so much can be dissolved, or how much of it would be active in a real sample. In particular, one neutral dopant can't form a negative DX centre by taking another's electron.", "formula": "Mo24Se47Ge", "nearest_dopants_apart_ang": 11.4, "vectors_ang": [[9.916, -5.725, 0.0], [0.0, -11.45, 0.0], [0.0, 0.0, -13.093]]}, "structure": {"method": "r²SCAN+rVV10 in VASP 6.6.1 (our patched build), on a k-mesh of 3×3×3, through Γ, with our own optimiser. PBEsol first relaxed 6 starts with no symmetry in a cell of 72 atoms: the dopant on its site, with its neighbours moved out or in, with a bond broken in either of two ways, and shaken. r²SCAN+rVV10 then relaxed the lowest few there, each with the symmetry that it nearly had, and the best once more with no symmetry and a bond stretched. A form with less symmetry is taken only if it's lower by about 0.03 eV. In r²SCAN+rVV10, a dopant whose valence differs from the replaced atom's began with a moment, and unless one is given lost it, or was lower without it. A hybrid's own relaxation, which wasn't run, might trap a carrier that this leaves free.", "site": "Se site, beside 3 Mo", "point_group": "3m", "keeps_the_site's_symmetry": true, "dopant's_move_ang": 0.24, "bonds_ang": ["Mo 2.465", "Mo 2.465", "Mo 2.465"], "the_replaced_atom's_bonds_ang": ["Mo 2.530", "Mo 2.530", "Mo 2.530"], "atoms_near_the_dopant_ang": ["Ge 0.000 0.000 0.000", "Mo 1.753 -1.012 1.407", "Mo -1.753 -1.012 1.407", "Mo 0.000 2.024 1.407", "Se 0.000 0.000 2.956", "Se 1.661 -2.887 -0.263", "Se 1.670 2.882 -0.263", "Se -1.661 -2.887 -0.263", "Se -1.670 2.882 -0.263", "Se 3.331 0.005 -0.263", "Se -3.331 0.005 -0.263", "Se 1.642 -0.948 -3.450", "Se -1.642 -0.948 -3.450", "Se 0.000 1.896 -3.450", "Mo 3.305 1.908 1.404", "Mo -3.305 1.908 1.404", "Mo 0.000 -3.816 1.404"]}, "lattice_strain": {"method": "r²SCAN+rVV10 in VASP 6.6.1 (our patched build): the doped cell's stress, less the undoped cell's and corrected for the plane waves' cutoff and the forces left on its atoms, over the host's stiffness. This is the strain that would free the cell, to first order, averaged over the dopant's orientations. It includes the free carriers' own effect. The bands below are at the undoped lattice, and the gap's further change is the undoped host's under this strain, in r²SCAN+rVV10.", "known_error": "Against measured lattices, for 17 dopants in Si, Ge, diamond, GaAs, GaSb and two oxides, the median error in the strain over the dopants' density was 0.25 Å³, or 9%, with every sign right, which passed our check. In those oxides, Nb's in SrTiO₃ was 1% too large, and Sn's in In₂O₃ 37% too small. It has no layered host.", "mean_linear_strain_percent": -0.038, "by_axis_percent": {"across c": 0.288, "along c": -0.689}, "linear_strain_over_the_dopants'_density_ang3": -0.56, "gap's_further_change_eV": -0.039}, "bands": {"method": "Each method is a self-consistent run in VASP 6.6.1 (our patched build) on the structure above, with a Gaussian smearing of 0.08 eV and no spin–orbit coupling. Our own script unfolds its orbitals by projecting them on the host's Bloch states. A doped cell's band edge is where most of the weight of the host's edge state has gone, so the dopant's own states may lie in the gap beyond it. Where the dopant splits degenerate states, an edge or valley is the mean of those that fold onto one k-point of the cell. Changes are from the same cell with no dopant, and an edge's own shift is against the mean potential at the cores of the host's atoms beyond the dopant's neighbours. A share on an atom is that of the weight within all the atoms' spheres. Carriers count as free where over half of their orbital (or 35%, if that gives a whole number of them) lies on the host's few states nearest the edge, or nearly all on its nearest dozen, and the edge itself holds some. Two filled orbitals that share one such state evenly count as one. The plane waves reach 430 eV, with the PAW files Ge_d_GW, Mo_sv and Se_GW. Levels are from the doped cell's valence edge, and their ranges are over the k-points that were run. The dopant's own are the states with over a quarter of their weight on it, within the energies that were looked at. For these levels, an edge that isn't well defined is taken as the undoped cell's, aligned by the potential at the cores, or, in a cell with no free carriers or partly filled band, as its lowest empty level, if that is higher.", "known_error": "Which of a dopant's carriers are bound, and its own levels, weren't checked against measurements, and one dopant in a cell can't be a mixture of charge states. Mo on 6.25% of In₂O₃'s In sites has no free electrons here in HSE06, though measured Mo-doped films have 2 to 5×10²⁰ cm⁻³. In our tests on F in ZnO and Al in Si, a cutoff of 620 eV with finer grids moved the meta-GGAs' change of gap, Fermi level and mass by at most 1%. For Al in 54 atoms of Si, a finer k-mesh moved HSE06's by 3%, 1% and under 1%. The array's shape matters. For 147 dopants in two shapes of cell, scaled to one concentration, r²SCAN's change of gap differed by a median of 0.012 eV (28% of it), and for one in ten by over 0.04 eV, or more than its own size.", "r²SCAN, a meta-GGA": {"k_mesh": "5×5×5, through Γ", "spin": "It was run without spin.", "outcome": "It gives no free carriers.", "undoped_gap_eV": 0.998, "conduction_edge": {"shift_eV": 0.017, "weight_kept_percent": 96, "on_the_dopant_percent": 0.1, "split_between": [{"shift_eV": -0.033, "weight_percent": 39}, {"shift_eV": 0.038, "weight_percent": 48}]}, "valence_edge": {"note": "It isn't well defined, since the dopant spreads its weight over levels that lie well apart.", "split_between": [{"shift_eV": -0.079, "weight_percent": 80}, {"shift_eV": 0.556, "weight_percent": 18}]}, "gap_between_the_cell's_filled_and_empty_bands_at_the_k_points_run_eV": 0.454, "next_valleys": [{"band": "conduction", "at": "0.25 of the way from K to H", "from_the_edge_when_undoped_eV": 0.179, "change_eV": -0.003}, {"band": "valence", "at": "K", "from_the_edge_when_undoped_eV": 0.322, "change_eV": null}], "valence_band_at_the_level_that_one_hole_for_each_dopant_would_reach": {"slope_over_the_undoped_band's": 0.79, "at_each_pair_of_k_points": [0.88, 0.78, 0.78, 0.77], "with_only_the_seven_nearest_put_down_to_the_array": 0.69, "with_the_array's_own_slowing": 0.65, "weight_kept_percent": 69, "on_the_dopant_percent": 2.3, "mostly_in_its_shell": "p", "on_the_replaced_atom_when_undoped_percent": 0.5}, "impurity_bands_in_the_gap": [{"mean_eV": 0.44, "range_eV": [0.38, 0.56], "filled_percent": 0, "on_the_dopant_percent": 27, "on_its_neighbours_percent": 26, "can_hold_electrons": 2}], "dopant's_own_levels": [{"shell": "p", "lies": "in the gap", "mean_eV": 0.44, "range_eV": [0.38, 0.56], "filled_percent": 0, "on_the_dopant_percent": 27}], "energies_looked_at_eV": [-1.3, 1.9]}, "TASK, a meta-GGA made for band gaps": {"k_mesh": "5×5×5, through Γ", "spin": "It was run without spin.", "outcome": "It gives no free carriers.", "undoped_gap_eV": 1.223, "gap_change_eV": 0.089, "conduction_edge": {"shift_eV": 0.012, "weight_kept_percent": 96, "on_the_dopant_percent": 0.1}, "valence_edge": {"shift_eV": -0.077, "weight_kept_percent": 82, "on_the_dopant_percent": 2.9, "split_between": [{"shift_eV": -0.077, "weight_percent": 82}, {"shift_eV": 0.644, "weight_percent": 16}]}, "gap_between_the_cell's_filled_and_empty_bands_at_the_k_points_run_eV": 0.55, "next_valleys": [{"band": "conduction", "at": "0.25 of the way from K to H", "from_the_edge_when_undoped_eV": 0.033, "change_eV": 0.002}, {"band": "valence", "at": "K", "from_the_edge_when_undoped_eV": 0.329, "change_eV": -0.182}], "valence_band_at_the_level_that_one_hole_for_each_dopant_would_reach": {"slope_over_the_undoped_band's": 0.78, "at_each_pair_of_k_points": [0.88, 0.77, 0.77, 0.77], "with_only_the_seven_nearest_put_down_to_the_array": 0.69, "with_the_array's_own_slowing": 0.65, "weight_kept_percent": 68, "on_the_dopant_percent": 2.3, "mostly_in_its_shell": "p", "on_the_replaced_atom_when_undoped_percent": 0.5}, "impurity_bands_in_the_gap": [{"mean_eV": 0.61, "range_eV": [0.55, 0.72], "filled_percent": 0, "on_the_dopant_percent": 29, "on_its_neighbours_percent": 28, "can_hold_electrons": 2}], "dopant's_own_levels": [{"shell": "p", "lies": "in the gap", "mean_eV": 0.61, "range_eV": [0.55, 0.72], "filled_percent": 0, "on_the_dopant_percent": 29}], "energies_looked_at_eV": [-1.2, 2.2], "notes": ["The cell's own gap is narrower than that between these edges, since other states lie between them."]}, "LAK, a meta-GGA made for gaps and bonding": {"k_mesh": "5×5×5, through Γ", "spin": "It was run without spin.", "outcome": "It gives no free carriers.", "undoped_gap_eV": 1.063, "conduction_edge": {"shift_eV": 0.018, "weight_kept_percent": 96, "on_the_dopant_percent": 0.1, "split_between": [{"shift_eV": -0.031, "weight_percent": 40}, {"shift_eV": 0.04, "weight_percent": 47}, {"shift_eV": 0.104, "weight_percent": 9}]}, "valence_edge": {"note": "It isn't well defined, since the dopant spreads its weight over levels that lie well apart.", "split_between": [{"shift_eV": -0.08, "weight_percent": 80}, {"shift_eV": 0.57, "weight_percent": 18}]}, "gap_between_the_cell's_filled_and_empty_bands_at_the_k_points_run_eV": 0.478, "next_valleys": [{"band": "conduction", "at": "0.25 of the way from K to H", "from_the_edge_when_undoped_eV": 0.172, "change_eV": -0.002}, {"band": "valence", "at": "K", "from_the_edge_when_undoped_eV": 0.313, "change_eV": null}], "valence_band_at_the_level_that_one_hole_for_each_dopant_would_reach": {"slope_over_the_undoped_band's": 0.78, "at_each_pair_of_k_points": [0.89, 0.77, 0.77, 0.76], "with_only_the_seven_nearest_put_down_to_the_array": 0.68, "with_the_array's_own_slowing": 0.65, "weight_kept_percent": 69, "on_the_dopant_percent": 2.2, "mostly_in_its_shell": "p", "on_the_replaced_atom_when_undoped_percent": 0.5}, "impurity_bands_in_the_gap": [{"mean_eV": 0.46, "range_eV": [0.4, 0.57], "filled_percent": 0, "on_the_dopant_percent": 28, "on_its_neighbours_percent": 26, "can_hold_electrons": 2}], "dopant's_own_levels": [{"shell": "p", "lies": "in the gap", "mean_eV": 0.46, "range_eV": [0.4, 0.57], "filled_percent": 0, "on_the_dopant_percent": 28}], "energies_looked_at_eV": [-1.2, 2.0]}, "no_result": {"HSE06": "It wasn't run in this cell."}, "agreement": "The methods agree on the number of free carriers."}, "run_times": ["PBEsol relaxation of a doped cell in VASP, 6 runs (72 atoms): 382 to 991 s each on 16 vCPUs (AMD EPYC, Intel Xeon).", "r²SCAN+rVV10 relaxation of a doped cell in VASP, 2 runs (72 atoms): 2,493 to 3,541 s each on 32 vCPUs (Intel Xeon).", "r²SCAN bands of the doped cell in VASP (72 atoms): 2,174 s on 32 vCPUs (Intel Xeon).", "r²SCAN+rVV10 stress of the doped cell in VASP (72 atoms): 3,666 s on 32 vCPUs (AMD EPYC).", "r²SCAN+rVV10 stress of the undoped cell in VASP (72 atoms): 2,411 s on 32 vCPUs (AMD EPYC).", "r²SCAN bands of the undoped cell in VASP (72 atoms): 1,847 s on 32 vCPUs (AMD EPYC).", "TASK bands of the doped cell in VASP (72 atoms): 1,858 s on 32 vCPUs (Intel Xeon).", "TASK bands of the undoped cell in VASP (72 atoms): 988 s on 32 vCPUs (AMD EPYC).", "LAK bands of the doped cell in VASP (72 atoms): 2,046 s on 32 vCPUs (AMD EPYC).", "LAK bands of the undoped cell in VASP (72 atoms): 1,184 s on 32 vCPUs (AMD EPYC)."]}